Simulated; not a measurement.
{"formula": "BaIrGe", "space_group": "P2_13", "property": "Mössbauer parameters", "of": {"nucleus": "193Ir"}, "method": {"name": "r²SCAN", "program": "dft", "known_error": "These runs use's own PAW data, which differ from the ground state's."}, "notes": ["Spin–orbit coupling is left out, which can move the gradients at and beside Ir. In our tests it moved some heavy elements' by next to nothing, and Bi's in Bi₂Se₃ by over half."], "structure": {"cell": {"a": 6.758}, "sites": [["Ba", "4a", 0.1024, 0.1024, 0.1024], ["Ir", "4a", 0.8417, 0.8417, 0.8417], ["Ge", "4a", 0.4007, 0.4007, 0.4007]], "relaxed_in": "r²SCAN", "starting_structure": "a calculated one from the Alexandria database"}, "values": {"sites": {"Ir": {"isomer_shift_mm_per_s": 1.13, "quadrupole_splitting_mm_per_s": 3.99, "Vzz_1e21_V_per_m2": 25.9, "asymmetry": 0, "Vzz_axis": "along ⟨111⟩"}}}, "ground_state": {"method": "r²SCAN", "program": "dft", "energy_above_hull_meV_per_atom": null, "magnetic_order": "none"}, "notes_on_the_results": {"notes": ["The parameters are for atoms at rest. Velocities are for the γ ray of 73 keV. The splitting has the sign of eQVzz, for the ground level's tabulated quadrupole moment Q of +751 mb (Stone, IAEA, INDC(NDS)-0833, 2021).", "By Löwdin's projections in the DFT code, Ir's d orbitals hold 8.20 electrons, and dxy + dx²−y² − (dxz + dyz)/2 − dz² is −0.35, with z along the axis of Vzz. These counts move charge from anions to cations, so they compare only between sites with like neighbours, and to about 0.03 electron. A positive imbalance makes Vzz more positive, but uneven p orbitals, which aren't counted, often outweigh it.", "The isomer shift is against Ir metal, from the density at the nucleus by a straight line that is fitted to the measured shifts of 7 sites. So few sites make the known error itself unsure, and five of them are complex ions, which we calculated in salts of our own choice.", "The remaining notes are on the crystal's structure and ground state.", "We don't give the energy above the hull, which is in doubt."]}, "run_times": {"this_property": ["r²SCAN single point with electric field gradients (12 atoms, 686 k-points): 38 s on 4 vCPUs (Intel Xeon).", "r²SCAN single point with electric field gradients on a coarser k-mesh as a check (12 atoms, 432 k-points): 32 s on 4 vCPUs (Intel Xeon).", "r²SCAN single point (12 atoms, 432 k-points): 1.9 min on 4 vCPUs (Intel Xeon).", "Together these used 12 vCPU-minutes."]}}